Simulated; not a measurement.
{"formula": "Sr6PdP", "space_group": "C2/m", "property": "relaxed structure and formation energy", "method": {"name": "r²SCAN+rVV10", "program": "dft", "known_error": "On layered crystals in our tests, it missed measured formation enthalpies by 0.08 eV per atom and volumes by 1.9% on average. Its competing phases and elements may have used any of our builds. Put on one zero, their energies agreed within 0.13 meV per atom in nine of ten, but about one magnetic run in fifty ended in another state."}, "notes": ["A learned potential took the relaxation's first steps, and DFT finished it. No distortion of lower symmetry was looked for, except any that an order of spins or orbitals brings, so the crystal may be unstable against one.", "The hull is built from a list of measured and predicted phases of these elements, in the same method. Most of those were relaxed by a learned potential and then loosely by DFT, which in a few left the potential's cell as it was.", "In our tests the cohesive energies of 22 transition metals missed by 0.4 eV per atom on average, and a compound carries its elements' errors in proportion.", "The states at the Fermi level are averaged over about 0.1 eV.", "A label such as Sr1 counts that element's sites, in the structure's order.", "Our list of phases has no other structure of this formula, so none was compared.", "r²SCAN+rVV10 can give a metal moments that are too large, or that the real one lacks, and can choose the wrong order."], "caution": "Some of these results are doubtful; see the notes after them.", "values": {"formation_energy_eV_per_atom": -0.503, "energy_above_hull_meV_per_atom": 76, "cohesive_energy_eV_per_atom": 2.96, "band_gap_eV": 0.0, "states_at_fermi_level_per_eV_per_atom": 0.6, "unenhanced_sommerfeld_coefficient_mJ_per_K2_per_mol_of_atoms": 1.41, "density_g_per_cm3": 3.15, "volume_Å3_per_atom": 43.65, "magnetic_order": "ferromagnetic", "kind_of_order_is_decided_in_this_method": false, "net_moment_μB_per_formula_unit": 0.84, "dimensions_of_bonding": 2, "is_polar": false, "nearest_neighbours_Å": {"Sr–P": 3.0, "Sr–Pd": 3.01}, "neighbours": {"Sr1": "1 P at 3.01 Å and 1 Pd at 3.10 Å (P–Sr–Pd 179°)", "Sr2": "1 P at 3.00 Å and 1 Pd at 3.01 Å (P–Sr–Pd 94°)", "Pd": "6 Sr (4 at 3.01 and 2 at 3.10 Å) [octahedron, angles 86 to 94°]", "P": "6 Sr (4 at 3.00 and 2 at 3.01 Å) [PSr₆ octahedron, angles 87 to 93°]"}, "lowest_mixture_of_other_formulas": [{"formula": "Sr6Pd", "space_group": "Pnma", "share_of_atoms": 0.477, "formation_energy_eV_per_atom": -0.204, "structure_is_from": "Alexandria"}, {"formula": "Sr5P3", "space_group": "P6_3/mcm", "share_of_atoms": 0.333, "formation_energy_eV_per_atom": -1.217, "structure_is_by_analogy": true}, {"formula": "Sr7Pd3", "space_group": "Pnma", "share_of_atoms": 0.189, "formation_energy_eV_per_atom": -0.401, "structure_is_by_analogy": true}], "energy_above_that_mixture_meV_per_atom": 76}, "structure": {"cell": {"a": 7.542, "b": 13.03, "c": 7.502, "beta": 108.66}, "sites": [["Sr", "4i", 0.2497, 0, 0.7427], ["Sr", "8j", 0.2469, 0.3423, 0.7509], ["Pd", "2a", 0, 0, 0], ["P", "2d", 0, 0.5, 0.5]], "relaxed_in": "r²SCAN+rVV10", "before_relaxation": {"source": "a calculated one from the Alexandria database", "space_group": "C2/m", "cell": {"a": 7.572, "b": 13.099, "c": 7.538, "beta": 108.44}, "sites": [["Sr", "4i", 0.251, 0, 0.7436], ["Sr", "8j", 0.246, 0.3424, 0.7497], ["Pd", "2a", 0, 0, 0], ["P", "2d", 0, 0.5, 0.5]]}}, "notes_on_the_results": {"notes": ["The strongest bonds, judged by their lengths, form layers, and the shortest contact between those is Sr–Sr at 4.43 Å.", "The formation energy is relative to fcc Sr (ferromagnetic in r²SCAN+rVV10, unlike the real metal; the moments lower that metal by about 8 meV per Sr atom), fcc Pd (ferromagnetic in r²SCAN+rVV10, unlike the real metal; the moments lower that metal by about 10 meV per Pd atom) and black P (measured enthalpies usually start from red P or else from white P, which lies higher).", "The magnetic order is undecided, since no order with opposed spins was tried.", "The Sr–Sr contact of 4.43 Å isn't counted as a bond, but is at most 5% longer than the bonds in Sr metal, so the crystal's bonding may well be three-dimensional after all."]}, "run_times": {"relaxation_and_ground_state": ["The learned potential PET-MAD, first guess at the structure, which DFT may not use (8 atoms): 12 s on 4 vCPUs (AMD EPYC).", "r²SCAN+rVV10 single point, 2 runs (8 atoms): 12 s (96 k-points, light settings) and 31 s (3×3×3 k-mesh, spin-polarised) on 4 vCPUs (AMD EPYC).", "r²SCAN+rVV10 single point, 2 runs (8 atoms, 96 k-points, spin-polarised, light settings): 16 s each on 16 vCPUs (AMD EPYC).", "r²SCAN+rVV10 relaxation, 4 runs (8 atoms): from 13 s (5×5×5 k-mesh, 5 steps) to 74 s (288 k-points, spin-polarised, 4 steps) on 16 vCPUs (AMD EPYC), summing to 2.5 min.", "r²SCAN+rVV10 single point with band energies (8 atoms, 288 k-points, bands at 211 k-points, spin-polarised): 71 s on 16 vCPUs (AMD EPYC).", "Together these used 71 vCPU-minutes."]}}